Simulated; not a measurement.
{"formula": "CaAg2Ga6", "space_group": "Immm", "property": "plasma frequency and Fermi velocity", "method": {"name": "r²SCAN", "program": "The DFT code and BoltzTraP2 26.3.1", "known_error": "In our tests on 28 metals, its plasma frequencies missed the measured ones by 13% in the median and were mostly too high, most of all in the magnets Fe and FeSn, at 1.7 and 2.6 times the measured."}, "notes": ["BoltzTraP2 interpolated the bands from 1319 irreducible k-points. The sums over the Fermi surface are at 300 K, without spin–orbit coupling. The plasma frequency is Drude's, unscreened. All electrons are taken to have one mean free path λ, which isn't calculated. Correlations that make electrons heavier are left out."], "values": {"plasma_frequency_eV": 4.79, "rms_fermi_velocity_1e5_m_per_s": 6.89, "resistivity_times_mean_free_path_1e-16_ohm_m2": 16.4, "lowest_plasma_frequency_eV": 4.47, "highest_plasma_frequency_eV": 5.12, "resistivity_times_mean_free_path_along_best_axis_1e-16_ohm_m2": 14.1, "resistivity_times_mean_free_path_along_worst_axis_1e-16_ohm_m2": 18.4}, "structure": {"cell": {"a": 4.166, "b": 7.24, "c": 11.873}, "sites": [["Ca", "2a", 0, 0, 0], ["Ag", "4j", 0.5, 0, 0.384], ["Ga", "4h", 0, 0.1748, 0.5], ["Ga", "8l", 0, 0.3123, 0.3063]], "relaxed_in": "r²SCAN", "starting_structure": "a calculated one from the Alexandria database"}, "ground_state": {"method": "r²SCAN", "program": "dft", "energy_above_hull_meV_per_atom": 101, "magnetic_order": "none"}, "notes_on_the_results": {"notes": ["The plasma frequency is 5.12 eV along a, 4.76 along c and 4.47 along b, with a root mean square of 4.79. On their own k-mesh, these sums have 0.37 states per eV and atom at the Fermi level.", "The resistivity times λ is 14.1 × 10⁻¹⁶ Ω m² along a, 17.4 along c and 18.4 along b, with a harmonic mean of 16.4."]}, "run_times": {"this_property": ["r²SCAN single point with band energies (9 atoms, 240 k-points, bands at 77 k-points): 36 s on 4 vCPUs (Intel Xeon).", "r²SCAN single point with band energies, 6 runs (9 atoms, 240 k-points): from 7 s (bands at 192 k-points) to 49 s (bands at 320 k-points) on 16 vCPUs, summing to 2.8 min.", "BoltzTraP2, band interpolation and Boltzmann transport, 4 runs (9 atoms, 6 bands): from 16 s (77 irreducible k-points) to 31 s (1,319 irreducible k-points) on 4 vCPUs (AMD EPYC), summing to 87 s.", "Together these used 53 vCPU-minutes."]}}